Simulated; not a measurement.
{"formula": "CuI", "space_group": "F-43m", "property": "the electronic and static permittivities, Born charges and optical vibrations at Γ", "method": {"name": "the dielectric response, starting from the crystal as relaxed in revPBE", "program": "our DFT code", "run_in": "revPBE", "as_run": ["Our DFT code calculated the response to a field and the vibrations at Γ by perturbation theory in revPBE, for the relaxed crystal. The k-mesh may be coarse for the vibrations. It wasn't refined further, since a small error in their forces would change the static permittivity by under 4%."], "by_quantity": ["birefringence: revPBE, of the electrons alone, at long wavelengths; in size", "refractive index: revPBE, of the electrons alone, at long wavelengths"], "in_general": "Perturbation theory gives the electronic permittivity and, except in most magnets, the Born charges. Where it can't take the ground state's functional, another stands in. Harmonic vibrations give the ions' part. Against measurements, r²SCAN's electronic permittivity was typically 5% off (HSE06's 2%), at worst 31% high or 66% low, and the top frequency 3%. Across 120 crystals, r²SCAN's static permittivity was typically 4% off below 20, and 21% above. Our DFT code gives the electrons' response and force constants. A repeat uses VASP. Our own scripts take slopes where runs give only forces or Berry phases, impose symmetry and sum rules, find the modes, and apply Gonze and Lee's formulas.", "caveats": ["In our tests r²SCAN's ε∞ was 7% above measurement in GaAs, but 29% in Cu₂O, whose band edge has d states."]}, "notes": ["Our DFT code calculated the response to a field and the vibrations at Γ by perturbation theory in revPBE, for the relaxed crystal. The k-mesh may be coarse for the vibrations. It wasn't refined further, since a small error in their forces would change the static permittivity by under 4%."], "caution": "Some of these results are doubtful; see the notes after them.", "values": {"electronic_permittivity": 6.11, "static_permittivity": 8.4, "refractive_index": 2.473, "birefringence": 0, "lowest_optical_vibration_at_Γ_in_cm⁻¹": 109, "highest_vibration_at_Γ_without_the_longitudinal_shift_in_cm⁻¹": 109, "highest_vibration_at_Γ_with_the_longitudinal_shift_in_cm⁻¹": 128}, "structure": {"cell": {"a": 6.161}, "sites": [["Cu", "4a", 0, 0, 0], ["I", "4c", 0.25, 0.25, 0.25]], "relaxed_in": "revPBE", "starting_structure": "a measured one from the Crystallography Open Database"}, "notes_on_the_results": {"notes": ["Electronic permittivity ε∞, with the ions held: 6.11. Well below the gap and above the vibrations, the mean gives a refractive index of 2.473. In revPBE, whose gaps are usually too narrow, the least direct gap is only 1.11 eV, so the index and the figures that follow from it may be too large. In our tests r²SCAN's ε∞ was 7% above measurement in GaAs, but 29% in Cu₂O, whose band edge has d states.", "Born charges in e, as means over directions: Cu +1.16, I −1.16.", "Static permittivity, with the ions free and the cell held: 8.36. The ions' part comes from the vibration at 109 cm⁻¹, whose kinetic energy is 67% Cu and 33% I.", "Optical vibrations at Γ, without the longitudinal shift, in cm⁻¹: 109* (×3). Those marked * are infrared-active. With the field that a long polar wave brings, the highest frequency in any direction is 128 cm⁻¹."], "on_the_method": {"caveats": ["In revPBE, whose gaps are usually too narrow, the least direct gap is only 1.11 eV, so the index and the figures that follow from it may be too large."]}}, "run_times": {"this_calculation": ["Our DFT code, revPBE DFPT Γ-point phonons, permittivity and Born charges with their ground state (2 atoms, 7×7×7 k-mesh, 8×8×8 k-mesh for the field's response in a reduced basis): 21 s on 4 vCPUs (Intel Xeon)."]}}